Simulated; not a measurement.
{"formula": "Hf3Zr3CoGa2", "space_group": "P-62m", "property": "magnetic ground state among collinear orders", "method": {"name": "r²SCAN", "program": "dft", "known_error": "On metals of V to Ni other than oxides and halides in our tests, it told rightly whether a magnet has a net moment or is an antiferromagnet in 82 of 96, made strong magnets' net moments 14% too large on average, and gave moments to 13 of 22 that have no magnetic order. Its competing phases and elements may have used any of our builds. Put on one zero, their energies agreed within 0.13 meV per atom in nine of ten, but about one magnetic run in fifty ended in another state."}, "notes": ["The moments are spins alone, and a site's is that within a sphere whose radius is about 0.4 of its atom's shortest bond.", "The values with spin–orbit coupling rest on a further run, with no atom moved and the spins started along c. All the others leave it out.", "Moments that are too large can reverse the polarisation's sign, as they do in iron.", "r²SCAN puts the magnetic metals Cr, Fe and Co too low in energy beside many of their compounds, so one that has been made can seem unstable, most of all where that element is among its competing phases.", "In our tests r²SCAN made most magnetic metals' net moments too large, a few by over half. A weak moment can be several times too large, and even a large one may not be real."], "caution": "Some of these results are doubtful; see the notes after them.", "values": {"magnetic_order": "ferromagnetic", "kind_of_order_is_decided_in_this_method": false, "net_moment_μB_per_formula_unit": 0.91, "magnetisation_T": 0.06, "site_moments_μB": {"Hf": 0.04, "Zr": 0.06, "Co": 0.12}, "spin_polarisation_at_fermi_level_percent": -15, "with_spin_orbit": {"net_spin_moment_μB_per_formula_unit": 0.74}, "without_it_on_the_same_k_points": {"net_spin_moment_μB_per_formula_unit": 0.86}, "list_of_orders": [{"order": "parallel spins", "energy_meV_per_magnetic_atom": 0}, {"order": "no moments", "energy_meV_per_magnetic_atom": 3.5}]}, "structure": {"cell": {"a": 7.762, "c": 3.366}, "sites": [["Hf", "3f", 0.2456, 0, 0], ["Zr", "3g", 0.5963, 0, 0.5], ["Co", "1b", 0, 0, 0.5], ["Ga", "2c", "1/3", "2/3", 0]], "relaxed_in": "r²SCAN", "starting_structure": "a calculated one from the Open Quantum Materials Database"}, "ground_state": {"method": "r²SCAN", "program": "dft", "energy_above_hull_meV_per_atom": 13}, "notes_on_the_results": {"notes": ["By their coarse meshes of k-points, the list's energies can be several meV off.", "The polarisation is averaged over about 0.1 eV, and is negative since it favours the minority spin.", "The magnetic order is undecided, since the lowest states are too close to rank with confidence. One of them has no moments, and the values are for another. DFT often gives a metal weak moments that the real one lacks, so this one's may not be real.", "This is the lowest state found from six collinear starts. The list's distances and energies, per Zr or Co atom, are from rougher runs with fewer k-points, on the structure relaxed from parallel spins. With the two compared states relaxed and with the full k-points, the best other state lies 1.6 meV per Zr or Co atom higher."]}}